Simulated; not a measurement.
{"formula": "Sr2PtZn4Ga3", "space_group": "P-4m2", "property": "electric field gradients and quadrupole couplings", "method": {"name": "r²SCAN", "program": "dft", "known_error": "These runs use's own PAW data, which differ from the ground state's."}, "notes": ["The gradients are for atoms at rest. Vzz is the tensor's principal value of largest size. A coupling is the size of eQVzz/h, for the isotope's tabulated quadrupole moment Q (Stone, IAEA, INDC(NDS)-0833, 2021). A site's number counts its element's sites in the structure's order.", "Spin–orbit coupling is left out, which can move the gradients at and beside Pt. In our tests it moved some heavy elements' by next to nothing, and Bi's in Bi₂Se₃ by over half.", "We haven't compared a gradient at Pt with measurement, so the known error doesn't cover it."], "values": {"sites": {"Sr": {"Vzz_1e21_V_per_m2": -0.54, "asymmetry": 0.65, "isotope": "87Sr", "quadrupole_coupling_size_MHz": 4.0, "highest_NQR_line_MHz": 0.643}, "Pt": {"Vzz_1e21_V_per_m2": 14.7, "asymmetry": 0.0, "Vzz_axis": "along c"}, "Zn1": {"Vzz_1e21_V_per_m2": -2.11, "asymmetry": 0.0, "isotope": "67Zn", "quadrupole_coupling_size_MHz": 6.21, "highest_NQR_line_MHz": 1.86}, "Zn2": {"Vzz_1e21_V_per_m2": -1.73, "asymmetry": 0.0, "isotope": "67Zn", "quadrupole_coupling_size_MHz": 5.11, "highest_NQR_line_MHz": 1.53}, "Zn3": {"Vzz_1e21_V_per_m2": 1.43, "asymmetry": 0.57, "isotope": "67Zn", "quadrupole_coupling_size_MHz": 4.21, "highest_NQR_line_MHz": 1.2}, "Ga1": {"Vzz_1e21_V_per_m2": -2.79, "asymmetry": 0.0, "isotope": "69Ga", "quadrupole_coupling_size_MHz": 11.5, "highest_NQR_line_MHz": 5.77}, "Ga2": {"Vzz_1e21_V_per_m2": 1.09, "asymmetry": 0.58, "isotope": "69Ga", "quadrupole_coupling_size_MHz": 4.51, "highest_NQR_line_MHz": 2.38}}}, "structure": {"cell": {"a": 4.345, "c": 10.57}, "sites": [["Sr", "2g", 0, 0.5, 0.2469], ["Pt", "1a", 0, 0, 0], ["Zn", "1c", 0.5, 0.5, 0.5], ["Zn", "1d", 0, 0, 0.5], ["Zn", "2g", 0, 0.5, 0.8725], ["Ga", "1b", 0.5, 0.5, 0], ["Ga", "2g", 0, 0.5, 0.631]], "relaxed_in": "r²SCAN", "starting_structure": "a calculated one from the Alexandria database"}, "ground_state": {"method": "r²SCAN", "program": "dft", "energy_above_hull_meV_per_atom": 65, "magnetic_order": "none"}, "notes_on_the_results": {"notes": ["By Löwdin's projections in the DFT code, Pt's d orbitals hold 9.24 electrons, and dxy + dx²−y² − (dxz + dyz)/2 − dz² is −0.06, with z along the axis of Vzz. These counts move charge from anions to cations, so they compare only between sites with like neighbours, and to about 0.03 electron. A positive imbalance makes Vzz more positive, but uneven p orbitals, which aren't counted, often outweigh it.", "The gradient at Pt is what is left of large parts that cancel.", "At Sr, Zn1, Zn2, Zn3, Ga1 and Ga2, a coarser mesh of k-points may change the gradient by up to a quarter, or by 0.04 × 10²¹ V/m² where it is small."]}, "run_times": {"this_property": ["r²SCAN single point with electric field gradients (10 atoms, 1,960 k-points): 2.6 min on 4 vCPUs (Intel Xeon).", "r²SCAN single point with electric field gradients on a coarser k-mesh as a check (10 atoms, 968 k-points): 34 s on 4 vCPUs (Intel Xeon).", "r²SCAN single point (10 atoms, 432 k-points): 41 s on 4 vCPUs (AMD EPYC).", "Together these used 15 vCPU-minutes."]}}